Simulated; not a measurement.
{"formula": "HgAlICl4", "space_group": "C2/m", "property": "electric field gradients and quadrupole couplings", "method": {"name": "r²SCAN+rVV10", "program": "dft", "known_error": "These runs use's own PAW data, which differ from the ground state's."}, "notes": ["The gradients are for atoms at rest. Vzz is the tensor's principal value of largest size. A coupling is the size of eQVzz/h, for the isotope's tabulated quadrupole moment Q (Stone, IAEA, INDC(NDS)-0833, 2021). A site's number counts its element's sites in the structure's order.", "Spin–orbit coupling is left out, which can move the gradients at and beside Hg and I. In our tests it moved some heavy elements' by next to nothing, and Bi's in Bi₂Se₃ by over half.", "We haven't compared a gradient at Hg with measurement, so the known error doesn't cover it.", "The remaining notes are on the crystal's structure and ground state.", "The gap of a halide in r²SCAN+rVV10 is typically 25 to 35% too narrow, by our tests.", "With spin–orbit coupling a gap in r²SCAN+rVV10 is usually too narrow, so it needn't be nearer the real one than the gap without."], "caution": "Some of these results are doubtful; see the notes after them.", "values": {"sites": {"Hg": {"Vzz_1e21_V_per_m2": -25.8, "asymmetry": 0.58, "Vzz_axis": "towards a neighbouring I", "isotope": "201Hg", "quadrupole_coupling_size_MHz": 241, "highest_NQR_line_MHz": 127}, "Al": {"Vzz_1e21_V_per_m2": 2.09, "asymmetry": 0.99, "isotope": "27Al", "quadrupole_coupling_size_MHz": 7.4, "highest_NQR_line_MHz": 1.96}, "I": {"Vzz_1e21_V_per_m2": 65.2, "asymmetry": 0.8, "isotope": "127I", "quadrupole_coupling_size_MHz": 1085, "highest_NQR_line_MHz": 297}, "Cl1": {"Vzz_1e21_V_per_m2": 12.4, "asymmetry": 0.07, "isotope": "35Cl", "quadrupole_coupling_size_MHz": 24.6, "highest_NQR_line_MHz": 12.3}, "Cl2": {"Vzz_1e21_V_per_m2": 12.2, "asymmetry": 0.2, "isotope": "35Cl", "quadrupole_coupling_size_MHz": 24.1, "highest_NQR_line_MHz": 12.1}, "Cl3": {"Vzz_1e21_V_per_m2": -11.4, "asymmetry": 0.44, "isotope": "35Cl", "quadrupole_coupling_size_MHz": 22.5, "highest_NQR_line_MHz": 11.6}}}, "structure": {"cell": {"a": 10.247, "b": 10.26, "c": 9.717, "beta": 98.84}, "sites": [["Hg", "4i", 0.1835, 0, 0.0216], ["Al", "4i", 0.3805, 0, 0.7643], ["I", "4i", 0.032, 0, 0.2236], ["Cl", "4i", 0.2482, 0, 0.5767], ["Cl", "4i", 0.4168, 0, 0.2583], ["Cl", "8j", 0.1648, 0.3373, 0.1039]], "relaxed_in": "r²SCAN+rVV10", "starting_structure": "a calculated one from the Alexandria database"}, "ground_state": {"method": "r²SCAN+rVV10", "program": "dft", "energy_above_hull_meV_per_atom": 64, "magnetic_order": "none"}, "notes_on_the_results": {"notes": ["Where the asymmetry is near 1, Vzz's sign and axis say little."]}, "run_times": {"this_property": ["r²SCAN+rVV10 single point with electric field gradients (14 atoms, 75 k-points): 38 s on 4 vCPUs (Intel Xeon)."]}}